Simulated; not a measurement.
{"film": "amorphous Ga₂O₃", "defect": "one N in place of an O", "series": "N atoms in place of O in amorphous Ga₂O₃, from site to site", "method": "Plane-wave PAW DFT in our DFT code, at the one k-point (¼, ¼, ¼) and at the film's own fixed lattice. r²SCAN found the structures, with the middle of a smooth cutoff at 330 eV in the searches and then at 540 eV. HSE06, DD-PBE0 and HISS are single points at those structures, at 510 eV. DD-PBE0 has 1/ε∞ = 0.307 of exact exchange, by the film's calculated ε∞, and HISS is a double range-separated hybrid. An even number of electrons was relaxed without spin, and then tested for a lower magnetic state in r²SCAN, but not in the hybrids. \"HSE06, relaxed\" is no single point, but has each structure converged again in HSE06. At each charge DFT relaxed starting structures about the site. Where a first round of those gave a form of the wanted sort, with an even number of electrons, a learned potential proposed more. The lowest form of that sort was taken, which needn't be the lowest in the cell. Where hops were searched, it then settled, step by step, into any lower minimum that it reaches with its charge kept, either over less than 0.2 eV or, if that minimum is no hop away, by a way no higher than its lowest hop. The film wasn't annealed about it. At −1 it's the ion N³⁻ at the chosen O's site, or within 2.5 Å of it. At 0 that N has one hole, and at +1 it's bonded to a neighbouring O, wherever the two then lie. A lone N with two holes, or one that is bonded to several O, wasn't searched. A single hole counts as trapped if two atoms have at least 0.45 of its spin in r²SCAN, by Hirshfeld's moments. r²SCAN tends to spread a hole, and to distort the film too little about it. It may find none where a hybrid would, and the hybrids' single points may bind one too weakly. That, or a missed form, would make the correlation energy U too low. A formation energy has the Fermi level at the same method's conduction edge, counts N from ½N₂ and O from ½O₂ at rest, and has Kumagai and Oba's correction for a charge's images. A level (q/q′) is the Fermi level at which those charges' lowest forms tie. Unless they say otherwise, levels are counted from the same method's conduction edge in the perfect cell, with its atoms at rest, so a positive one is in the band. The valence edge is that cell's highest filled level, and a level under it means that the holes would rather be in the band. Two charges' forms may lie at different places, and what is calculated from both then includes the energy of that move. The edges are from a 2×2×2 mesh through Γ. Electrons that spread over more than a quarter of the atoms are the band's, and give no value. Atoms' charges and spins, lengths and harmonic wavenumbers are r²SCAN's, the last with all but the defect's own atoms held. A free energy adds the ideal gases, those atoms' modes and an O₂'s spin states, less the chosen O's three modes for each O of the film that those atoms include or replace, and no other change in the film's vibrations or edges. To see whether the glass itself had relaxed, each of r²SCAN's forms was undone and relaxed, which can miss a gain. A form one hop away wasn't, and may include one. It's the end of a hop that was recorded, and others may end lower. In, Ga and Zn count as bonded to O, F or N within 2.65, 2.35 and 2.5 Å, and to Cl within 0.35 more. Two anions are bonded within 2.1 Å, or 2.3 with Cl. A metal's count of O leaves out an added O₂. Its bond to O is broken or made if it passes that length by 0.15 Å on both sides. Coordinates are in Å from the middle of the defect's anions, or from the O that has most of a lone hole, as are a form's distances to the chosen site and to other forms. The film's change leaves out any atom that is added or taken out, with its bonds.", "film's_making": "The film is modelled by 8 cubic, periodic and stoichiometric cells of 180 atoms, with no surface and no hydrogen of their own. A learned potential cooled each from a melt, at 10 K/ps from 1,900 to 700 K, at no pressure. r²SCAN relaxed the cells to zero pressure, though a cube keeps a shear stress of about 1 GPa, and aged them: it put a vacancy (neutral, and +2) or a proton at each O, or a hydride beside each metal atom, relaxed, undid that and relaxed again, and kept any form that was over 0.04 eV lower with no O–O or metal–metal bond. A wider search can still find lower ones. A sputtered or ALD film isn't made so, and its structure may differ.", "known_errors": "At 30 sites of ten such defects in three compositions, r²SCAN's search was repeated with up to twice the starts and other random shakes. Of their 55 forms, 51 kept their energy within 0.05 eV. The other four differed by 0.3 to 0.5 eV (20 to 35% of r²SCAN's mean gap), two each way, so a search can miss a lower form. In cells four times as large, relaxed again in r²SCAN at the lower cutoff and with no new search, 55 formation energies moved by 0.13 eV, and 39 levels by 0.12 (root mean squares; both about 9% of that gap). Those of charged added O, of two holes and of two trapped electrons moved by up to 0.5. At the same structures, 16 r²SCAN levels differed in VASP by 0.04 eV, and 47 formation energies by 0.08 (root mean squares; 3 and 6% of that gap). From each method's conduction edge, 27 two-electron levels of added O, and of N, F or Cl in an O's place, lay on average 0.60 eV higher in r²SCAN than in the RPA with G₀W₀'s edge, and 0.42 higher in HSE06 (20 and 14% of G₀W₀'s gap). DD-PBE0's and HISS's differed from the RPA's by 2 and 4% of it (root mean squares).", "lab_check": "No energy or level of this defect in an amorphous film was compared with a measurement, so those and their trends with composition are unchecked. In crystals, the enthalpies of making Zn₃N₂, GaN and InN from their metals' oxides and N₂, with O₂ given off, were compared with measured ones, at 298 K and with r²SCAN's harmonic modes. HSE06's were 8% too low (0.39 eV for each N; a root mean square), which misses our bar of 0.2 eV, DD-PBE0's 8%, r²SCAN's 6% and HISS's 3%. HSE06's changes between metals were off by 22% of the measured changes, within our bar of 50%. In crystalline ZnO, the (0/−1) level's depth under the conduction edge was compared with a measured optical threshold. HSE06's was 45% too shallow (0.95 eV), which misses our bar of 0.3 eV, r²SCAN's 72%, DD-PBE0's 30% and HISS's 27%, though a threshold can overstate a level's depth. There HSE06 puts most of the neutral form's hole on N, as is observed. The level's change between oxides is unchecked. HSE06's gap of amorphous InGaZnO₄ is 21% under measured ones, and DD-PBE0's and HISS's are 8 to 9% over.", "cell": {"atoms": "Ga72 O108", "side_Å": 12.96, "film's_density_g/cm³": 5.26}, "site": "cell 8, site 83 (Ga3), an O that was chosen at random, apart from its cell's others", "that_O_in_the_perfect_film": {"its_metals_(and_how_many_O_each_has)": "Ga at 1.82 Å (4 O), Ga at 1.91 Å (5 O), Ga at 1.95 Å (5 O)", "Bader_charge_e": -1.34, "electron's_potential_energy_over_the_mean_at_O_eV": 0.39, "atoms_within_3.5_Å_of_it_xyz": "O 0.00 0.00 0.00; Ga 0.79 0.12 -1.64; Ga 0.74 0.84 1.54; Ga -0.95 -1.48 0.84; O -0.28 -0.62 2.35; O 0.21 -2.75 0.10; O -0.41 2.32 1.49; O 2.12 -1.16 -1.44; O 2.59 0.77 0.88; O -2.71 -0.94 0.41; O -0.48 -0.57 -2.83; O 0.39 1.77 -2.36; Ga 2.03 -2.41 -0.07"}, "cell's_gap_eV": {"r²SCAN": 2.52, "HSE06": 3.67, "DD-PBE0": 4.97, "HISS": 4.71, "HSE06, relaxed": 3.71}, "calculated_static_permittivity_in_the_correction": 11.1, "charges": [{"charge": "+1", "starting_structures": "33, of which 1 shared their charge with a band, or had no bond to hold it", "it_is": "N bonded to an O", "bonds": ["O–N at 1.511 Å"], "its_anions": [{"atom": "O", "its_metals_(and_how_many_O_each_has)": "Ga at 1.88 Å (4 O), Ga at 2.10 Å (5 O)", "Bader_charge_e": -0.91}, {"atom": "N", "its_metals_(and_how_many_O_each_has)": "Ga at 1.87 Å (3 O), Ga at 2.00 Å (4 O)", "Bader_charge_e": -0.93}], "from_the_chosen_site_Å": 2.26, "film's_change": {"furthest_move": "O by 0.62 Å", "move_over_0.5_Å": "1 O and 1 Ga", "bonds_broken": "2 Ga–O", "bonds_made": "2 Ga–O"}, "atoms_within_3.5_Å_xyz": "O 0.71 0.17 0.18; N -0.71 -0.17 -0.18; Ga -1.66 0.51 1.28; Ga -1.03 -0.02 -2.15; Ga 1.72 1.49 -0.71; Ga 0.99 -0.84 2.00; Ga -0.24 -2.46 -0.50; O 0.00 -1.58 -2.10; O -0.32 0.39 2.63; O 0.87 -2.43 0.96; O 0.65 1.47 -2.27; O -2.68 -0.97 1.81; O 2.81 -0.42 1.95", "its_own_atoms'_wavenumbers_cm⁻¹": [829, 772, 565, 351, 335, 272], "highest_filled_Kohn–Sham_level,_where_it's_over_the_valence_edge_and_lies_at_the_defect,_from_the_conduction_edge_eV": {"r²SCAN": -2.16, "HSE06": -3.22, "DD-PBE0": -4.47, "HISS": -4.16, "HSE06, relaxed": -3.12}, "formation_energy_eV": {"r²SCAN": 6.19, "HSE06": 6.49, "DD-PBE0": 7.16, "HISS": 7.35, "HSE06, relaxed": 6.51}, "of_which_the_images'_correction_in_r²SCAN_eV": 0.11, "to_add_for_a_free_energy_eV": {"against": "1 bar of N₂ and 0.2 bar of O₂"}}, {"charge": "0", "starting_structures": "7, of which 1 shared their charge with a band, or had no bond to hold it", "its_anions": [{"atom": "N", "its_metals_(and_how_many_O_each_has)": "Ga at 1.90 Å (3 O), Ga at 1.95 Å (4 O), Ga at 2.00 Å (4 O)", "Bader_charge_e": -1.18, "spin": 0.8}], "atoms_with_at_least_0.1_of_the_hole's_spin": [{"atom": "N", "its_metals_(and_how_many_O_each_has)": "Ga at 1.90 Å (3 O), Ga at 1.95 Å (4 O), Ga at 2.00 Å (4 O)", "Bader_charge_e": -1.18, "spin": 0.8, "is_the_defect's_own_atom": true}], "from_the_chosen_site_Å": 0.16, "film's_change": {"furthest_move": "O by 0.60 Å", "move_over_0.5_Å": "1 O and 1 Ga", "bonds_broken": "1 Ga–O", "bonds_made": "2 Ga–O"}, "atoms_within_3.5_Å_xyz": "N 0.00 0.00 0.00; Ga 0.78 0.16 -1.73; Ga 0.66 0.85 1.63; Ga -1.05 -1.45 0.89; O -0.38 -0.61 2.43; O 2.08 -1.15 -1.33; O 0.16 -2.75 0.23; O -0.55 2.31 1.59; O 2.56 0.79 1.06; O -0.59 -0.49 -2.87; O -2.82 -0.92 0.49; O 0.26 1.84 -2.36; Ga 1.96 -2.38 0.04", "formation_energy_eV": {"r²SCAN": 4.75, "HSE06": 4.9, "DD-PBE0": 4.97, "HISS": 5.16, "HSE06, relaxed": 4.9}}, {"charge": "−1", "starting_structures": "25", "it_is": "a nitride ion", "its_anions": [{"atom": "N", "its_metals_(and_how_many_O_each_has)": "Ga at 1.84 Å (3 O), Ga at 1.87 Å (4 O), Ga at 1.93 Å (4 O), Ga at 2.18 Å (4 O)", "Bader_charge_e": -1.64}], "from_the_chosen_site_Å": 0.65, "film's_change": {"furthest_move": "Ga by 0.36 Å"}, "atoms_within_3.5_Å_xyz": "N 0.00 0.00 0.00; Ga 0.35 0.52 -1.73; Ga 0.23 1.18 1.43; Ga -1.39 -1.14 0.72; Ga 1.35 -1.70 -0.21; O -0.97 -0.17 2.27; O -0.34 -2.52 -0.05; O 1.76 -0.71 -1.74; O 2.31 1.34 0.80; O -0.91 2.68 1.27; O -0.94 -0.16 -2.96; O -3.15 -0.52 0.28; O 2.64 -1.57 1.12; O -0.06 2.16 -2.47; Ga 2.71 0.05 2.19", "its_own_atoms'_wavenumbers_cm⁻¹": [858, 664, 379], "highest_filled_Kohn–Sham_level,_where_it's_over_the_valence_edge_and_lies_at_the_defect,_from_the_conduction_edge_eV": {"r²SCAN": -1.69, "HSE06": -2.67, "DD-PBE0": -3.9, "HISS": -3.52, "HSE06, relaxed": -2.72}, "formation_energy_eV": {"r²SCAN": 3.99, "HSE06": 3.7, "DD-PBE0": 3.2, "HISS": 3.49, "HSE06, relaxed": 3.67}, "of_which_the_images'_correction_in_r²SCAN_eV": 0.14, "to_add_for_a_free_energy_eV": {"against": "1 bar of N₂ and 0.2 bar of O₂", "100 °C": -0.05}}], "between_the_charges'_forms_in_r²SCAN_Å": {"+1 and 0": 2.2, "+1 and −1": 1.9, "0 and −1": 0.6}, "levels_from_the_conduction_edge_eV": {"(+1/−1)": {"r²SCAN": -1.1, "HSE06": -1.39, "DD-PBE0": -1.98, "HISS": -1.93, "HSE06, relaxed": -1.42}, "(+1/0)": {"r²SCAN": -1.44, "HSE06": -1.59, "DD-PBE0": -2.19, "HISS": -2.19, "HSE06, relaxed": -1.61}, "(0/−1)": {"r²SCAN": -0.75, "HSE06": -1.2, "DD-PBE0": -1.76, "HISS": -1.68, "HSE06, relaxed": -1.23}}, "those_levels_over_the_valence_edge_eV": {"(+1/−1)": {"r²SCAN": 1.42, "HSE06": 2.28, "DD-PBE0": 2.99, "HISS": 2.78, "HSE06, relaxed": 2.29}, "(+1/0)": {"r²SCAN": 1.08, "HSE06": 2.09, "DD-PBE0": 2.78, "HISS": 2.53, "HSE06, relaxed": 2.1}, "(0/−1)": {"r²SCAN": 1.77, "HSE06": 2.47, "DD-PBE0": 3.21, "HISS": 3.04, "HSE06, relaxed": 2.48}}, "correlation_energy_U,_the_second_electron's_level_less_the_first's_eV": {"r²SCAN": 0.69, "HSE06": 0.38, "DD-PBE0": 0.43, "HISS": 0.51, "HSE06, relaxed": 0.38}, "stablest_of_these_charges_at_the_conduction_edge,_before_any_hop": {"r²SCAN": "−1", "HSE06": "−1", "DD-PBE0": "−1", "HISS": "−1", "HSE06, relaxed": "−1"}, "those_methods_agree_on_it": true, "formation_energy_of_this_site's_bare_vacancy,_before_any_settling_elsewhere,_by_charge_eV": {"+2": {"r²SCAN": 4.37, "HSE06": 4.87, "DD-PBE0": 6.14, "HISS": 6.31, "HSE06, relaxed": 4.91}, "0": {"r²SCAN": 4.02, "HSE06": 3.89, "DD-PBE0": 4.05, "HISS": 4.36, "HSE06, relaxed": 3.89}}, "energy_of_filling_it_from_½N₂,_with_electrons_at_the_conduction_edge_eV": {"from charge 0 to −1": {"r²SCAN": -0.03, "HSE06": -0.19, "DD-PBE0": -0.85, "HISS": -0.88, "HSE06, relaxed": -0.22}, "from charge +2 to −1": {"r²SCAN": -0.38, "HSE06": -1.16, "DD-PBE0": -2.93, "HISS": -2.82, "HSE06, relaxed": -1.24}}, "note_on_the_runs": "A run of rough relaxations has up to four, with the time of all and the steps of the longest.", "run_times": ["rough r²SCAN relaxations of a search, in our DFT code, 26 runs (180 atoms): 87 to 2,270 s each on 4 vCPUs (AMD EPYC, Intel Xeon).", "relaxations with a learned potential, and not DFT, 2 runs (180 atoms): 3 to 5 s each on one shared H100.", "r²SCAN relaxation and single point, in our DFT code, 6 runs (180 atoms): 269 to 455 s each on 8 vCPUs (AMD EPYC, Intel Xeon).", "single points in HSE06, DD-PBE0, HISS, with the search for lower states, in our DFT code, 3 runs (180 atoms): 41 to 121 s each on one H100.", "HSE06 relaxation and single point, in our DFT code, 3 runs (180 atoms): 22 to 40 s each on one H100.", "r²SCAN force constants by finite differences, in our DFT code, 3 runs (180 atoms): 331 to 1,243 s each on 8 vCPUs (AMD EPYC, Intel Xeon).", "the molecule N₂ in each method, with its modes, in our DFT code (2 atoms): 323 s on 8 vCPUs (Intel Xeon).", "the molecule O₂ in each method, in our DFT code (2 atoms): 46 s on one H200.", "rough r²SCAN relaxations of a search, in our DFT code (180 atoms): 46 s on 8 vCPUs (AMD EPYC).", "single points in HSE06, DD-PBE0, HISS, with the search for lower states, in our DFT code (180 atoms): 50 s on one H200.", "HSE06 relaxation and single point, in our DFT code (180 atoms): 30 s on one H200.", "single points in r²SCAN, HSE06, DD-PBE0, HISS, with the search for lower states, in our DFT code (180 atoms): 123 s on one H200.", "single points in HSE06, with the search for lower states, in our DFT code (180 atoms): 40 s on one H200."]}